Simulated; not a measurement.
{"formula": "Ag2Zn8Ga", "space_group": "C2/m", "property": "electric field gradients and quadrupole couplings", "method": {"name": "r²SCAN", "program": "dft", "known_error": "In our tests on 74 crystals, 83 quadrupole couplings of various elements lay typically 10% from the measured ones, and within 25% four times in five, though small ones can be far off."}, "notes": ["The gradients are for atoms at rest. Vzz is the tensor's principal value of largest size. A coupling is the size of eQVzz/h, for the isotope's tabulated quadrupole moment Q (Stone, IAEA, INDC(NDS)-0833, 2021). A site's number counts its element's sites in the structure's order.", "At Ag, Zn1, Zn2, Zn3 and Zn4, a coarser mesh of k-points may change the gradient by up to a quarter, or by 0.04 × 10²¹ V/m² where it is small."], "caution": "Some of these results are doubtful; see the notes after them.", "values": {"sites": {"Ag": {"Vzz_1e21_V_per_m2": -2.05, "asymmetry": 0.25}, "Zn1": {"Vzz_1e21_V_per_m2": -2.52, "asymmetry": 0.85, "isotope": "67Zn", "quadrupole_coupling_size_MHz": 7.44, "highest_NQR_line_MHz": 2.02}, "Zn2": {"Vzz_1e21_V_per_m2": -1.09, "asymmetry": 0.3, "isotope": "67Zn", "quadrupole_coupling_size_MHz": 3.2, "highest_NQR_line_MHz": 0.945}, "Zn3": {"Vzz_1e21_V_per_m2": 1.89, "asymmetry": 0.97, "isotope": "67Zn", "quadrupole_coupling_size_MHz": 5.58, "highest_NQR_line_MHz": 1.48}, "Zn4": {"Vzz_1e21_V_per_m2": -2.67, "asymmetry": 0.72, "isotope": "67Zn", "quadrupole_coupling_size_MHz": 7.88, "highest_NQR_line_MHz": 2.18}, "Ga": {"Vzz_1e21_V_per_m2": 4.03, "asymmetry": 0.75, "Vzz_axis": "at 80° to its shortest bond (to Zn)", "isotope": "69Ga", "quadrupole_coupling_size_MHz": 16.7, "highest_NQR_line_MHz": 9.08}}}, "structure": {"cell": {"a": 13.733, "b": 3.87, "c": 6.375, "beta": 101.52}, "sites": [["Ag", "4i", 0.275, 0, 0.3508], ["Zn", "4i", 0.0899, 0, 0.4623], ["Zn", "4i", 0.1799, 0, 0.9168], ["Zn", "4i", 0.3622, 0, 0.8101], ["Zn", "4i", 0.4606, 0, 0.2759], ["Ga", "2a", 0, 0, 0]], "relaxed_in": "r²SCAN", "starting_structure": "a calculated one from the Alexandria database"}, "ground_state": {"method": "r²SCAN", "program": "dft", "energy_above_hull_meV_per_atom": 57, "magnetic_order": "none"}, "notes_on_the_results": {"notes": ["By Löwdin's projections, Ga's p orbital along the axis of Vzz holds 1.10 electrons, and the two across it 1.16 each on average. These counts move charge from anions to cations, so they compare only between sites with like neighbours, and to about 0.03 electron. In our tests an imbalance of under 0.2 electron followed the gradient poorly.", "Where the asymmetry is near 1, Vzz's sign and axis say little."]}, "run_times": {"this_property": ["r²SCAN single point with electric field gradients, 2 runs (11 atoms): 18 s (600 k-points) and 28 s (1,152 k-points) on 16 vCPUs (AMD EPYC).", "r²SCAN single point (11 atoms, 600 k-points): 29 s on 16 vCPUs (AMD EPYC).", "Together these used 20 vCPU-minutes."]}}